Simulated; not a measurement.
{"subject": "A step of wet etching: the Si–C bond of Si(OH)₃–CH₂SiH₃, attacked in water by F⁻ with NH₄⁺, with 3 further water molecules", "context": "The cluster is a free molecule that stands for one site of SiC or SiCO, with no lattice to hold it. The etchant is met in ammonium fluoride. Clusters and etchants are crossed systematically, so this needn't be a workable etch, and one step's rate isn't a film's etch rate.", "cluster_smiles": "O[Si:1](O)(O)[CH2:2][SiH3]", "etchant_smiles": "[F-:3].[NH4+]", "numbered_atoms": "1 is the centre, 2 leaves it, and 3 or an atom like it attacks. Protons on N, O, S and halogens are free to move, so the names are of the starting forms.", "total_charge": 0, "method": {"search": "A learned potential (OrbMol-v2), with a correction for the solvent that we fitted to DFT, searched at random for the complexes, intermediates and saddles, with protons passing directly or by way of the other molecules. It kept only paths on which the named etchant breaks the named bond, though a water may bind the centre too, and which leave the cluster's other bonds whole. So an attack by another of the molecules, on another bond or on a capping group may be faster. Most of that search ran on a quicker network that we taught to copy the potential, which then refined the lowest. All structures are closed shells, so no path by way of radicals, or of the solid's own electrons and holes, was searched.", "structures_and_vibrations": "B3LYP-D4 in PySCF, in a C-PCM continuum of water with SMD's radii (but at least 2 Å for metals), then converged the lowest candidates, followed each saddle downhill to both its ends by relaxations in short steps, and gave the vibrations, by differences of its forces. Its basis is def2-SVP on H to F, and def2-TZVP on heavier atoms without the main groups' f functions, with diffuse functions on N, chalcogens and halogens. Every structure, vibration and energy here is from DFT or beyond. ", "energies": "Final energies are single points by PySCF, in the def2-TZVPD basis with density fitting, in SMD's continuum of water at 25 °C, with SMD18's radii for Br and I and at least 2 Å for each metal. Elements past Kr have def2's scalar-relativistic core potentials, and there is no other relativity, no spin–orbit coupling and no counterpoise correction. The second continuum is C-PCM, with 1.2 times the van der Waals radii (1.32 Å for H, and at least 2.4 Å for metals) and no surface tensions. The values in a vacuum are on the same structures. There most ions with two or more negative charges don't bind their last electrons, which only the basis holds in. CCSD(T) is a composite estimate of its basis limit in a vacuum, with ωB97M-V's solvation energy added: Hartree–Fock in quadruple zeta, MP2's correlation extrapolated from triple and quadruple zeta (both by PySCF), and Psi4's DLPNO-CCSD(T) less its local MP2 in triple zeta, with its normal cut-offs, but for a tight one on pairs and looser ones on triples. The bases are jun-cc-pV(n+d)Z for H, B to F and Al to Cl, cc-pwCVnZ for the d block, and aug-cc-pwCVnZ less its highest diffuse shell for the heavier p block, with core potentials from Cu on. The d block's outer cores and the heavier p block's d shells are correlated, and other cores are frozen. On 14 small reactions of ours, the local approximation was 0.014 eV (0.6% of their mean size) from canonical CCSD(T) on average, and at most 0.04 eV (3%), and bound every complex a little too weakly.", "charges_and_bond_orders": "Charges, Wiberg's bond orders (both in intrinsic atomic orbitals) and frontier levels are ωB97M-V's in SMD. Atoms are numbered by their lines in that point's own structure, and angles are in degrees.", "free_energies": "A free energy adds to each method's energy the zero-point and thermal terms of a rigid rotor and harmonic oscillator, with Grimme's free-rotor entropy for soft modes, at 1 mol/L. Each state is the lowest arrangement that was found for it, with no symmetry number or entropy of conformers, so values are for one bond. Changes of conformer and of hydrogen bonds, the moves of protons away from an intermediate's centre or within the reactants' and products' complexes, and a metal's uptake of water are all taken to be fast.", "barriers_and_rates": "The barrier is the largest rise in free energy along the path, from the separate reactants, their complex, or any intermediate that is reached before that rise's top. B3LYP-D4, with estimated thermal terms, judges which minima off the path are so reached. But where such a minimum seemed deep enough to raise the barrier, and its way in lay within about 30 kJ/mol of that top, ωB97M-V at 25 °C settles it for all methods. Every method's barrier is along the path that is lowest by ωB97M-V, which needn't be its own lowest. Rates are Eyring's, with no tunnelling or recrossing. The continuum is that of pure water at 25 °C at every temperature, which is a rough stand-in for a hot or concentrated bath, and its own entropy is counted in the energy. Bringing molecules together costs a gas's entropy here, so a barrier from the separate reactants probably grows too fast with temperature, by roughly 15 kJ/mol in 100 K, and these rates give no reliable activation energy."}, "known_errors": "These calculations missed their check against measurements, in every method. On 31 measured rates of molecules in water, ωB97M-V's barriers are 13 kJ/mol (17%) off on average, which is over a hundredfold in rate. It orders 49 of 53 clearly different pairs of molecules' rates rightly, but its differences are about as far off as the measured ones are large. Against 19 etch rates of Si, Ge and their compounds, each taken as one site's barrier, it's 27 kJ/mol (30%) off, and orders only 16 of 21 clear pairs rightly, so it doesn't predict selectivities. Its 22 activation energies are 30 kJ/mol (51%) too low on average. No molecule tested an oxidation, fluoride's attack on Si, or any bond of Si or Ge but Si–O, and nothing tested HfO₂, ZrO₂, a low-k film or any III–V compound but AlN. In our own tests, three new searches in place of the one, with an earlier and less thorough way of following them up, moved 102 barriers by 4 kJ/mol (6%) on average, 13 of them by over 10, and by at most 26. Converging and vibrating the structures again in a triple-zeta basis on every atom moved 21 smaller cases' barriers by 1.2 kJ/mol (1.4%) on average, and by at most 4. The forces leave out the grid's response. Adding it, on a finer grid, moved 34 structures' free energies by 0.3 kJ/mol on average (0.4% of a typical barrier), and by at most 3.", "separate_reactants": {"about": "The zero of every level is the cluster alone at 1 mol/L, and the etchant together with its waters at 1 mol/L, each in the continuum. That leaves out the coming together of F⁻ and NH₄⁺ from a dilute bath, whose free energy is −6 kJ/mol by ωB97M-V at 1 mol/L, from three waters round each. The etchant's waters are arranged as in a further search, for forms with fewer hydrogen bonds, whose softer vibrations lower the free energy. ", "cluster": {"centre": "Si2", "centre's_charge": 1.86, "centre's_neighbours": [{"atoms": "Si2–C5", "group": "CH₂(Si), which leaves", "length_ang": 1.842, "bond_order": 0.78, "charge": -1.14}, {"atoms": "Si2–O1", "group": "OH", "length_ang": 1.65, "bond_order": 0.75, "charge": -0.92, "hydrogen_bonds_accepted": 0, "angle_from_the_leaving_atom": 107}, {"atoms": "Si2–O3", "group": "OH", "length_ang": 1.645, "bond_order": 0.75, "charge": -0.92, "hydrogen_bonds_accepted": 0, "angle_from_the_leaving_atom": 108}, {"atoms": "Si2–O4", "group": "OH", "length_ang": 1.652, "bond_order": 0.75, "charge": -0.91, "hydrogen_bonds_accepted": 0, "angle_from_the_leaving_atom": 115}], "highest_filled_eV": -10.857, "lowest_empty_eV": 0.716}, "etchant_with_its_waters": {"molecules": "F⁻ + NH₄⁺ + 3 H₂O", "highest_filled_eV": -11.274, "imaginary_modes_counted_as_real_per_cm": ["50i", "33i", "23i", "15i"]}}, "mechanism": "associative: the centre takes a new group, and the bond breaks afterwards", "lowest_path_found": [{"point": "the reactants' complex", "molecules": "Si₂CH₈O₃ + F⁻ + NH₄⁺ + 3 H₂O", "free_energy_at_25_C_kJ_per_mol": {"ωB97M-V": 27.3, "PBE0-D3(BJ)": 19.9, "r²SCAN-D4": 17.1, "LC-ωPBE-D3(BJ)": 32.4, "ωB97M-V in C-PCM": 15.3}, "energy_without_thermal_terms_by_ωB97M-V_kJ_per_mol": -61.3, "centre": "Si2", "centre's_charge": 1.81, "centre's_neighbours": [{"atoms": "Si2–C5", "group": "CH₂(Si), which leaves", "length_ang": 1.844, "bond_order": 0.8, "charge": -1.13}, {"atoms": "Si2–O1", "group": "OH", "length_ang": 1.645, "bond_order": 0.77, "charge": -0.94, "hydrogen_bonds_accepted": 0, "angle_from_the_leaving_atom": 110}, {"atoms": "Si2–O3", "group": "OH", "length_ang": 1.657, "bond_order": 0.73, "charge": -0.92, "hydrogen_bonds_accepted": 1, "angle_from_the_leaving_atom": 109}, {"atoms": "Si2–O4", "group": "OH", "length_ang": 1.647, "bond_order": 0.76, "charge": -0.94, "hydrogen_bonds_accepted": 0, "angle_from_the_leaving_atom": 108}]}, {"point": "saddle 1", "what": "Between the two ends of its descents, Si2–F7 forms.", "unstable_mode_per_cm": "159i", "that_mode_mostly_changes": ["Si2–F7"], "free_energy_at_25_C_kJ_per_mol": {"ωB97M-V": 61.8, "PBE0-D3(BJ)": 62.8, "r²SCAN-D4": 60.2, "LC-ωPBE-D3(BJ)": 68.4, "ωB97M-V in C-PCM": 52.2}, "energy_without_thermal_terms_by_ωB97M-V_kJ_per_mol": -21.1, "centre": "Si2", "centre's_charge": 1.81, "centre's_neighbours": [{"atoms": "Si2–C5", "group": "CH₂(Si), which leaves", "length_ang": 1.856, "bond_order": 0.76, "charge": -1.12}, {"atoms": "Si2–O1", "group": "OH", "length_ang": 1.671, "bond_order": 0.71, "charge": -0.89, "hydrogen_bonds_accepted": 1, "angle_from_the_leaving_atom": 118}, {"atoms": "Si2–O3", "group": "OH", "length_ang": 1.659, "bond_order": 0.74, "charge": -0.92, "hydrogen_bonds_accepted": 0, "angle_from_the_leaving_atom": 119}, {"atoms": "Si2–O4", "group": "OH", "length_ang": 1.691, "bond_order": 0.66, "charge": -0.9, "hydrogen_bonds_accepted": 1, "angle_from_the_leaving_atom": 99}, {"atoms": "Si2–F7", "group": "F", "length_ang": 2.308, "bond_order": 0.18, "charge": -0.72, "hydrogen_bonds_accepted": 1, "angle_from_the_leaving_atom": 85}]}, {"point": "intermediate 1", "what": "an adduct", "molecules": "Si₂CH₈O₃F⁻ + NH₄⁺ + 3 H₂O", "free_energy_at_25_C_kJ_per_mol": {"ωB97M-V": 46.6, "PBE0-D3(BJ)": 48.5, "r²SCAN-D4": 45.0, "LC-ωPBE-D3(BJ)": 54.0, "ωB97M-V in C-PCM": 38.5}, "energy_without_thermal_terms_by_ωB97M-V_kJ_per_mol": -40.2, "centre": "Si2", "centre's_charge": 1.8, "centre's_neighbours": [{"atoms": "Si2–C5", "group": "CH₂(Si), which leaves", "length_ang": 1.879, "bond_order": 0.73, "charge": -1.11}, {"atoms": "Si2–O1", "group": "OH", "length_ang": 1.7, "bond_order": 0.67, "charge": -0.89, "hydrogen_bonds_accepted": 1, "angle_from_the_leaving_atom": 121}, {"atoms": "Si2–O3", "group": "OH", "length_ang": 1.687, "bond_order": 0.7, "charge": -0.92, "hydrogen_bonds_accepted": 0, "angle_from_the_leaving_atom": 121}, {"atoms": "Si2–O4", "group": "OH", "length_ang": 1.753, "bond_order": 0.56, "charge": -0.91, "hydrogen_bonds_accepted": 1, "angle_from_the_leaving_atom": 93}, {"atoms": "Si2–F7", "group": "F", "length_ang": 1.841, "bond_order": 0.39, "charge": -0.65, "hydrogen_bonds_accepted": 1, "angle_from_the_leaving_atom": 89}]}, {"point": "saddle 2", "what": "Between the two ends of its descents, Si2–C5 breaks and H12 moves from O1 to C5.", "unstable_mode_per_cm": "312i", "that_mode_mostly_changes": ["C5–H12"], "free_energy_at_25_C_kJ_per_mol": {"ωB97M-V": 148.9, "PBE0-D3(BJ)": 143.8, "r²SCAN-D4": 138.2, "LC-ωPBE-D3(BJ)": 167.6, "ωB97M-V in C-PCM": 139.3}, "energy_without_thermal_terms_by_ωB97M-V_kJ_per_mol": 73.2, "centre": "Si2", "centre's_charge": 1.96, "centre's_neighbours": [{"atoms": "Si2–C5", "group": "CH₂(Si), which leaves", "length_ang": 2.795, "bond_order": 0.14, "charge": -1.22}, {"atoms": "Si2–O1", "group": "OH", "length_ang": 1.644, "bond_order": 0.73, "charge": -0.92, "hydrogen_bonds_accepted": 1, "angle_from_the_leaving_atom": 72}, {"atoms": "Si2–O3", "group": "OH", "length_ang": 1.638, "bond_order": 0.76, "charge": -0.91, "hydrogen_bonds_accepted": 0, "angle_from_the_leaving_atom": 85}, {"atoms": "Si2–O4", "group": "OH", "length_ang": 1.648, "bond_order": 0.72, "charge": -0.88, "hydrogen_bonds_accepted": 1, "angle_from_the_leaving_atom": 84}, {"atoms": "Si2–F7", "group": "F", "length_ang": 1.628, "bond_order": 0.59, "charge": -0.6, "hydrogen_bonds_accepted": 0, "angle_from_the_leaving_atom": 173}], "other_changing_bonds": [{"atoms": "O1–H12", "length_ang": 1.029, "bond_order": 0.65}, {"atoms": "C5–H12", "length_ang": 1.836, "bond_order": 0.15}]}, {"point": "the products' complex", "molecules": "SiH₂O₃F⁻ + SiCH₆ + NH₄⁺ + 3 H₂O", "free_energy_at_25_C_kJ_per_mol": {"ωB97M-V": -47.4, "PBE0-D3(BJ)": -48.4, "r²SCAN-D4": -57.8, "LC-ωPBE-D3(BJ)": -40.5, "ωB97M-V in C-PCM": -53.2}, "energy_without_thermal_terms_by_ωB97M-V_kJ_per_mol": -115.3, "centre": "Si2", "centre's_charge": 1.94, "centre's_neighbours": [{"atoms": "Si2–C5", "group": "CH₃(Si), which leaves", "length_ang": 4.127, "bond_order": 0, "charge": -0.88}, {"atoms": "Si2–O1", "group": "O", "length_ang": 1.585, "bond_order": 0.93, "charge": -1.04, "hydrogen_bonds_accepted": 3}, {"atoms": "Si2–O3", "group": "OH", "length_ang": 1.647, "bond_order": 0.72, "charge": -0.92, "hydrogen_bonds_accepted": 0}, {"atoms": "Si2–O4", "group": "OH", "length_ang": 1.63, "bond_order": 0.76, "charge": -0.94, "hydrogen_bonds_accepted": 0}, {"atoms": "Si2–F7", "group": "F", "length_ang": 1.635, "bond_order": 0.59, "charge": -0.6, "hydrogen_bonds_accepted": 0}]}], "barrier": {"at_25_C_kJ_per_mol": {"ωB97M-V": 148.9, "PBE0-D3(BJ)": 143.8, "r²SCAN-D4": 138.2, "LC-ωPBE-D3(BJ)": 167.6, "ωB97M-V in C-PCM": 139.3}, "range_over_the_methods_kJ_per_mol": 29.4, "that_range_as_percent_of_ωB97M-V's_barrier": 20, "by_ωB97M-V_it_runs": "from the separate reactants to saddle 2", "its_parts_by_ωB97M-V_kJ_per_mol": {"energy_in_a_vacuum": -26.0, "the_continuum": 99.2, "zero_point_energy": 10.2, "thermal_enthalpy": -6.9, "minus_T_times_entropy": 72.4}, "the_same_rise_by_the_structures'_B3LYP-D4_kJ_per_mol": 170.9}, "rates": [{"celsius": 25, "barrier_by_ωB97M-V_kJ_per_mol": 148.9, "log10_of_the_rate_per_second_with_1_mol_per_L_of_etchant_with_its_parts_together": {"ωB97M-V": -13.3, "PBE0-D3(BJ)": -12.4, "r²SCAN-D4": -11.4, "LC-ωPBE-D3(BJ)": -16.6, "ωB97M-V in C-PCM": -11.6}}, {"celsius": 80, "barrier_by_ωB97M-V_kJ_per_mol": 161.5, "log10_of_the_rate_per_second_with_1_mol_per_L_of_etchant_with_its_parts_together": {"ωB97M-V": -11.0, "PBE0-D3(BJ)": -10.3, "r²SCAN-D4": -9.4, "LC-ωPBE-D3(BJ)": -13.8, "ωB97M-V in C-PCM": -9.6}}], "net_reaction": {"about": "That bond's reaction with the neutral reagent, between separate molecules in the continuum with no explicit water, each at 1 mol/L but for water, which is pure. Against eight measured equilibria, ωB97M-V's net reactions are 28 kJ/mol (109%) too favourable for the four in which HF replaces a borate's OH, and 6 (47%) off on average for the rest. Against the NBS tables (Wagman et al., J. Phys. Chem. Ref. Data 11, Suppl. 2, 1982), ωB97M-V in SMD hydrates a lone HF 14 kJ/mol (43%) too weakly, and a water 4 kJ/mol (16%) too strongly, which by itself makes the side with HF too high.", "smiles": "F + O[Si](O)(O)C[SiH3] >> C[SiH3] + O[Si](O)(O)F", "free_energy_at_25_C_kJ_per_mol": {"ωB97M-V": -129.9, "PBE0-D3(BJ)": -123.0, "r²SCAN-D4": -136.6, "LC-ωPBE-D3(BJ)": -122.5, "CCSD(T)": -131.2, "ωB97M-V in C-PCM": -133.5}, "energy_without_thermal_terms_by_ωB97M-V_kJ_per_mol": -122.9}, "starts_in_the_search": 8064, "series": ["Si–CH₂SiH₃, with OH or F on the centre, in which what changes is the number of F groups on the centre", "Si(OH)₃ bound to a bridging C, in which what changes is the group that leaves", "Si(OH)–CH₂SiH₃, with OH or CH₂SiH₃ on the centre, in which what changes is the number of CH₂SiH₃ groups on the centre", "Si(OH)₃ bound to SiH₃ through a bridge, in which what changes is the bridge", "Si(OH)₃–CH₂SiH₃ with each etchant"], "structures_ang": {"the separate cluster": ["O -1.089 -1.054 -1.231", "Si 0.405 -0.538 -0.759", "O 1.176 -1.625 0.206", "O 1.382 -0.367 -2.080", "C 0.154 1.007 0.211", "Si -0.851 0.900 1.792", "H -1.162 -1.797 -1.848", "H 1.518 -2.446 -0.178", "H 1.048 0.132 -2.840", "H -0.332 1.747 -0.449", "H 1.149 1.413 0.467", "H -0.219 -0.029 2.763", "H -0.950 2.239 2.430", "H -2.228 0.418 1.516"], "the reactants' complex": ["O -1.293 -1.595 -0.858", "Si -0.330 -0.292 -1.144", "O -0.976 1.051 -0.419", "O 1.191 -0.540 -0.563", "C -0.213 0.000 -2.961", "Si 0.555 -1.353 -4.006", "F 0.471 1.125 3.120", "N 1.079 2.516 0.985", "O -1.381 -2.050 1.829", "O 1.245 -1.109 2.098", "O -1.868 0.683 2.116", "H -1.385 -1.867 0.093", "H -1.410 0.939 0.468", "H 1.290 -0.758 0.399", "H -1.230 0.194 -3.346", "H 0.369 0.925 -3.125", "H 1.965 -1.601 -3.611", "H 0.543 -0.973 -5.443", "H -0.194 -2.629 -3.866", "H 2.021 2.308 0.638", "H 0.375 2.173 0.303", "H 0.903 2.005 1.904", "H 0.984 3.529 1.111", "H -0.423 -1.928 2.012", "H -1.752 -1.167 2.044", "H 1.012 -0.254 2.566", "H 2.036 -1.457 2.536", "H -2.565 1.219 2.523", "H -1.018 0.905 2.596"], "saddle 1": ["O 1.929 0.564 -0.049", "Si 0.762 0.537 -1.245", "O 0.993 1.611 -2.488", "O 1.196 -0.902 -2.019", "C -0.975 0.107 -0.751", "Si -2.282 0.551 -2.011", "F 0.339 2.555 -0.209", "N 1.287 -1.588 1.722", "O 0.762 -3.213 -0.572", "O -0.884 -0.279 2.954", "O -0.637 2.315 2.145", "H 1.861 1.397 0.448", "H 0.839 2.516 -2.167", "H 2.062 -0.920 -2.453", "H -1.245 0.592 0.197", "H -1.026 -0.983 -0.589", "H -2.365 2.021 -2.212", "H -3.624 0.079 -1.570", "H -1.997 -0.076 -3.329", "H 1.017 -2.313 1.023", "H 0.442 -1.202 2.205", "H 1.938 -1.983 2.407", "H 1.735 -0.809 1.201", "H 0.895 -2.434 -1.165", "H -0.154 -3.488 -0.723", "H -1.753 -0.572 2.639", "H -0.804 0.662 2.644", "H -0.244 2.432 1.226", "H -0.066 2.824 2.738"], "intermediate 1": ["O 1.957 0.581 0.015", "Si 0.702 0.721 -1.123", "O 1.015 1.578 -2.542", "O 1.135 -0.800 -1.878", "C -1.032 0.125 -0.710", "Si -2.282 0.481 -2.048", "F 0.309 2.341 -0.341", "N 1.280 -1.588 1.701", "O 0.714 -3.136 -0.622", "O -0.887 -0.303 2.992", "O -0.552 2.311 2.197", "H 2.036 1.362 0.584", "H 0.897 2.532 -2.437", "H 2.001 -0.801 -2.310", "H -1.403 0.596 0.213", "H -1.029 -0.965 -0.551", "H -2.405 1.941 -2.309", "H -3.637 -0.013 -1.673", "H -1.915 -0.175 -3.332", "H 0.995 -2.304 1.000", "H 0.446 -1.214 2.210", "H 1.951 -1.987 2.364", "H 1.710 -0.798 1.173", "H 0.843 -2.294 -1.141", "H -0.206 -3.393 -0.784", "H -1.752 -0.572 2.649", "H -0.780 0.637 2.700", "H -0.217 2.360 1.271", "H 0.107 2.778 2.732"], "saddle 2": ["O 0.253 -0.470 1.556", "Si -0.402 1.037 1.540", "O -1.227 1.513 2.873", "O -0.966 1.622 0.106", "C -2.467 -0.825 1.250", "Si -2.557 -1.965 -0.168", "F 0.921 1.975 1.680", "N 3.016 1.439 -0.478", "O 2.157 -1.241 -0.212", "O 0.771 1.827 -2.101", "O 0.640 -0.925 -2.513", "H -0.645 -0.957 1.431", "H -2.039 1.011 3.044", "H -1.764 1.187 -0.230", "H -2.749 -1.322 2.197", "H -3.157 0.027 1.102", "H -2.114 -1.285 -1.432", "H -1.634 -3.132 -0.003", "H -3.870 -2.594 -0.558", "H 2.879 1.922 0.417", "H 2.938 0.411 -0.328", "H 3.934 1.680 -0.864", "H 2.247 1.714 -1.141", "H 2.604 -2.056 0.061", "H 1.484 -1.044 0.489", "H 0.130 1.889 -1.362", "H 0.710 0.879 -2.368", "H 1.177 -1.150 -1.717", "H -0.269 -1.167 -2.272"], "the products' complex": ["O 1.045 0.220 0.737", "Si 0.597 1.739 0.796", "O -0.601 2.088 1.871", "O 0.054 2.394 -0.594", "C -2.935 -0.191 -0.115", "Si -2.159 -0.792 -1.705", "F 1.877 2.637 1.271", "N -0.306 -1.820 1.700", "O 1.888 -0.839 -1.556", "O 1.232 1.473 -2.844", "O 3.298 -0.627 1.954", "H -3.300 -1.043 0.482", "H -0.502 1.754 2.775", "H 0.483 2.101 -1.442", "H -3.788 0.474 -0.325", "H -2.206 0.367 0.492", "H -3.149 -1.542 -2.526", "H -1.652 0.337 -2.526", "H -1.021 -1.709 -1.427", "H -1.220 -1.528 2.062", "H -0.452 -2.512 0.958", "H 0.229 -2.254 2.460", "H 0.231 -0.963 1.307", "H 1.259 -1.541 -1.782", "H 1.566 -0.479 -0.680", "H 1.525 0.594 -2.488", "H 2.051 1.945 -3.059", "H 2.476 -0.270 1.523", "H 3.479 -0.016 2.683"]}, "run_times": ["search by a learned potential (OrbMol-v2) plus a model of solvation (29 atoms): 875 s on 32 vCPUs (Intel Xeon).", "convergence of saddles, with the descents to their ends, by B3LYP-D4 in C-PCM water, in PySCF, 2 runs (29 atoms): 428 to 792 s each on 8 vCPUs (AMD EPYC).", "relaxation of the lowest candidates by B3LYP-D4 in C-PCM water, in PySCF, 3 runs (29 atoms): 338 to 503 s each on 8 vCPUs (AMD EPYC, Intel Xeon).", "vibrations by B3LYP-D4 in C-PCM water, in PySCF, 5 runs (29 atoms): 817 to 1,860 s each on 16 vCPUs (AMD EPYC, Intel Xeon).", "search by a learned potential (OrbMol-v2) plus a model of solvation, 2 runs (14 to 15 atoms): 36 to 397 s each on 16 vCPUs (AMD EPYC).", "relaxation of the lowest candidates by B3LYP-D4 in C-PCM water, in PySCF, 5 runs (2 to 15 atoms): 12 to 429 s each on 4 vCPUs (AMD EPYC, Intel Xeon).", "vibrations by B3LYP-D4 in C-PCM water, in PySCF, 5 runs (2 to 15 atoms): 7 to 440 s each on 4 vCPUs (AMD EPYC, Intel Xeon).", "search by a learned potential (OrbMol-v2) plus a model of solvation, 3 runs (2 to 8 atoms): 11 to 142 s each on 4 vCPUs (AMD EPYC, Intel Xeon).", "def2-TZVPD single points in PySCF, in four functionals in SMD water, and in ωB97M-V also in C-PCM and a vacuum, 10 runs (2 to 29 atoms): 11 to 1,506 s each on 4 vCPUs (AMD EPYC, Intel Xeon)."]}